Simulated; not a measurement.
{"formula": "Y8As3PSe3", "space_group": "R-3m", "property": "plasma frequency and Fermi velocity", "method": {"name": "r²SCAN+rVV10", "program": "The DFT code and BoltzTraP2 26.3.1", "known_error": "In our tests on 28 metals, its plasma frequencies missed the measured ones by 13% in the median and were mostly too high, most of all in the magnets Fe and FeSn, at 1.7 and 2.6 times the measured."}, "notes": ["BoltzTraP2 interpolated the bands from 417 irreducible k-points. The sums over the Fermi surface are at 300 K, without spin–orbit coupling. The plasma frequency is Drude's, unscreened. All electrons are taken to have one mean free path λ, which isn't calculated. Correlations that make electrons heavier are left out."], "values": {"plasma_frequency_eV": 2.85, "rms_fermi_velocity_1e5_m_per_s": 3.94, "resistivity_times_mean_free_path_1e-16_ohm_m2": 27.4, "lowest_plasma_frequency_eV": 2.81, "highest_plasma_frequency_eV": 2.93, "resistivity_times_mean_free_path_along_best_axis_1e-16_ohm_m2": 26.6, "resistivity_times_mean_free_path_along_worst_axis_1e-16_ohm_m2": 27.8}, "structure": {"cell": {"a": 8.1, "c": 19.891}, "sites": [["Y", "6c", 0, 0, 0.2458], ["Y", "18h", 0.1603, 0.8397, 0.0829], ["As", "9d", 0.5, 0, 0.5], ["P", "3a", 0, 0, 0], ["Se", "9e", 0.5, 0, 0]], "relaxed_in": "r²SCAN+rVV10", "starting_structure": "a calculated one from the Alexandria database"}, "ground_state": {"method": "r²SCAN+rVV10", "program": "dft", "energy_above_hull_meV_per_atom": 39, "magnetic_order": "none"}, "notes_on_the_results": {"notes": ["The plasma frequency is 2.81 eV in the ab plane and 2.93 along c, with a root mean square of 2.85. On their own k-mesh, these sums have 0.50 states per eV and atom at the Fermi level.", "The resistivity times λ is 27.8 × 10⁻¹⁶ Ω m² in the ab plane and 26.6 along c, with a harmonic mean of 27.4."]}, "run_times": {"this_property": ["r²SCAN+rVV10 single point with band energies, 7 runs (15 atoms, 5×5×5 k-mesh): from 11 s (bands at 32 k-points) to 36 s (bands at 320 k-points) on 16 vCPUs (AMD EPYC), summing to 2.8 min.", "BoltzTraP2, band interpolation and Boltzmann transport, 4 runs (15 atoms): from 3 s (4 bands, 32 irreducible k-points) to 4 s (5 bands, 417 irreducible k-points) on 4 vCPUs (AMD EPYC), summing to 13 s.", "Together these used 46 vCPU-minutes."]}}